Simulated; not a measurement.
{"formula": "VWNi6", "space_group": "Pmm2", "property": "relaxed structure and formation energy", "method": {"name": "r²SCAN", "program": "dft", "known_error": "On magnetic metals in our tests, it missed measured formation enthalpies by 0.08 eV per atom and volumes by 2% on average. Its competing phases and elements may have used one too. Put on one zero, their energies agreed within 0.13 meV per atom in nine of ten, but about one magnetic run in fifty ended in another state."}, "notes": ["A learned potential took the relaxation's first steps, and DFT finished it. No distortion of lower symmetry was looked for, except any that an order of spins or orbitals brings, so the crystal may be unstable against one.", "The values with spin–orbit coupling rest on a further run, with no atom moved and the spins started along c. All the others leave it out.", "The hull is built from a list of measured and predicted phases of these elements, in the same method. Most of those were relaxed by a learned potential and then loosely by DFT, which in a few left the potential's cell as it was.", "In our tests the cohesive energies of 22 transition metals missed by 0.4 eV per atom on average, and a compound carries its elements' errors in proportion.", "The states at the Fermi level are averaged over about 0.1 eV.", "A label such as Ni1 counts that element's sites, in the structure's order.", "The formation energy is relative to bcc V, bcc W and ferromagnetic fcc Ni.", "Our list of phases has no other structure of this formula, so none was compared."], "caution": "Some of these results are doubtful; see the notes after them.", "values": {"formation_energy_eV_per_atom": -0.145, "energy_above_hull_meV_per_atom": 1, "cohesive_energy_eV_per_atom": 5.21, "band_gap_eV": 0.0, "states_at_fermi_level_per_eV_per_atom": 0.66, "unenhanced_sommerfeld_coefficient_mJ_per_K2_per_mol_of_atoms": 1.55, "density_g_per_cm3": 10.84, "volume_Å3_per_atom": 11.24, "magnetic_order": "antiferromagnetic", "kind_of_order_is_decided_in_this_method": false, "net_moment_μB_per_formula_unit": 0.0, "formation_energy_with_spin_orbit_eV_per_atom": -0.142, "band_gap_with_spin_orbit_eV": 0.0, "states_at_fermi_level_with_spin_orbit_per_eV_per_atom": 0.64, "dimensions_of_bonding": 3, "is_polar": true, "nearest_neighbours_Å": {"Ni–Ni": 2.44, "V–Ni": 2.48, "W–Ni": 2.48}, "neighbours": {"V": "12 Ni (4 at 2.48, 2 at 2.49 and 6 at 2.54 Å) [anticuboctahedron]", "W": "12 Ni at 2.48 to 2.55 Å [anticuboctahedron]", "Ni1": "2 V at 2.48 Å, 8 Ni (2 at 2.49, 4 at 2.54 and 2 at 2.56 Å) and 2 W at 2.51 Å [anticuboctahedron]", "Ni2": "2 W at 2.48 Å, 2 V at 2.49 Å and 8 Ni (2 at 2.49, 2 at 2.52 and 4 at 2.53 Å) [anticuboctahedron]", "Ni3": "8 Ni at 2.45 to 2.56 Å, 2 V at 2.48 and 2.54 Å and 2 W at 2.55 Å [anticuboctahedron]", "Ni4": "8 Ni at 2.44 to 2.54 Å, 2 W at 2.50 and 2.55 Å and 2 V at 2.54 Å [anticuboctahedron]"}, "shortest_distances_of_other_pairs_Å": {"V–W": 3.49}, "lowest_mixture_of_other_formulas": [{"formula": "VNi3", "space_group": "I4/mmm", "share_of_atoms": 0.5, "formation_energy_eV_per_atom": -0.223, "structure_is_from": "the Materials Project"}, {"formula": "WNi3", "space_group": "Pmmn", "share_of_atoms": 0.5, "formation_energy_eV_per_atom": -0.068, "structure_is_by_analogy": true}], "energy_above_that_mixture_meV_per_atom": 1}, "structure": {"cell": {"a": 4.142, "b": 4.952, "c": 4.382}, "sites": [["V", "1a", 0, 0, 0], ["W", "1d", 0.5, 0.5, 0.305], ["Ni", "1b", 0, 0.5, 0.9825], ["Ni", "1c", 0.5, 0, 0.3144], ["Ni", "2g", 0, 0.2477, 0.4913], ["Ni", "2h", 0.5, 0.2462, 0.8109]], "relaxed_in": "r²SCAN", "before_relaxation": {"source": "a calculated one, made by putting other elements into a structure from the Materials Project or the Crystallography Open Database and relaxing it with the learned potential PET-OMat", "space_group": "Pmm2", "cell": {"a": 4.167, "b": 4.992, "c": 4.428}, "sites": [["V", "1a", 0, 0, 0], ["W", "1d", 0.5, 0.5, 0.3049], ["Ni", "1b", 0, 0.5, 0.9853], ["Ni", "1c", 0.5, 0, 0.3134], ["Ni", "2g", 0, 0.2476, 0.4916], ["Ni", "2h", 0.5, 0.247, 0.8114]]}}, "notes_on_the_results": {"notes": ["The relaxed crystal is itself among the listed phases, one from Alexandria.", "The magnetic order is undecided, since the lowest states are too close to rank with confidence. Only some starts reach its moments, and DFT often gives such a metal moments that the real one lacks, so this one's may not be real."]}, "run_times": {"relaxation_and_ground_state": ["The learned potential PET-OMat, first guess at the structure, which DFT may not use (8 atoms): 8 s on 4 vCPUs (AMD EPYC).", "r²SCAN single point, 9 runs (8 atoms): from 13 s (360 k-points, light settings) to 35 s (1,008 k-points) on 4 vCPUs (AMD EPYC), summing to 3.2 min.", "r²SCAN single point, 8 runs (16 atoms, spin-polarised): from 17 s (192 k-points, light settings) to 37 s (504 k-points) on 16 vCPUs (AMD EPYC), summing to 3.3 min.", "r²SCAN relaxation, 2 runs (8 atoms): 13 s (420 k-points, 6 steps) and 18 s (1,008 k-points, 4 steps) on 16 vCPUs (AMD EPYC).", "r²SCAN single point with band energies (16 atoms, 504 k-points, bands at 240 k-points, spin-polarised): 70 s on 16 vCPUs (AMD EPYC).", "r²SCAN single point with density of states (16 atoms, 108 k-points, 864-point k-mesh for the density of states, spin-polarised): 36 s on 16 vCPUs (AMD EPYC).", "r²SCAN+SOC single point with density of states (16 atoms, 108 k-points, 864-point k-mesh for the density of states): 10 min on 16 vCPUs (AMD EPYC).", "Together these used 4.5 vCPU-hours."]}}